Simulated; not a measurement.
{"formula": "Ba3Sn5", "space_group": "Cmcm", "property": "electric field gradients and quadrupole couplings", "method": {"name": "r²SCAN", "program": "dft", "known_error": "In our tests on 74 crystals, 83 quadrupole couplings of various elements lay typically 10% from the measured ones, and within 25% four times in five, though small ones can be far off."}, "notes": ["The gradients are for atoms at rest. Vzz is the tensor's principal value of largest size. A coupling is the size of eQVzz/h, for the isotope's tabulated quadrupole moment Q (Stone, IAEA, INDC(NDS)-0833, 2021). A site's number counts its element's sites in the structure's order.", "Spin–orbit coupling is left out, which can move the gradients at and beside Sn. In our tests it moved some heavy elements' by next to nothing, and Bi's in Bi₂Se₃ by over half."], "caution": "Some of these results are doubtful; see the notes after them.", "values": {"sites": {"Ba1": {"Vzz_1e21_V_per_m2": 2.43, "asymmetry": 0.05, "Vzz_axis": "along a", "isotope": "137Ba", "quadrupole_coupling_size_MHz": 13.9, "highest_NQR_line_MHz": 6.95}, "Ba2": {"Vzz_1e21_V_per_m2": 2.16, "asymmetry": 0.4, "Vzz_axis": "at 85° to its shortest bond (to Sn)", "isotope": "137Ba", "quadrupole_coupling_size_MHz": 12.3, "highest_NQR_line_MHz": 6.34}, "Sn1": {"Vzz_1e21_V_per_m2": -7.37, "asymmetry": 0.13}, "Sn2": {"Vzz_1e21_V_per_m2": -12.2, "asymmetry": 0.7}, "Sn3": {"Vzz_1e21_V_per_m2": -4.38, "asymmetry": 0.1}}}, "structure": {"cell": {"a": 11.116, "b": 9.123, "c": 11.231}, "sites": [["Ba", "4c", 0, 0.1506, 0.25], ["Ba", "8e", 0.2946, 0, 0], ["Sn", "4c", 0, 0.5542, 0.25], ["Sn", "8f", 0, 0.194, 0.5618], ["Sn", "8g", 0.1906, 0.7876, 0.25]], "relaxed_in": "r²SCAN", "starting_structure": "a measured one from the Crystallography Open Database"}, "ground_state": {"method": "r²SCAN", "program": "dft", "energy_above_hull_meV_per_atom": 11, "magnetic_order": "none"}, "notes_on_the_results": {"notes": ["At Sn1, Sn2 and Sn3, a coarser mesh of k-points may change the gradient by up to a quarter, or by 0.04 × 10²¹ V/m² where it is small."]}, "run_times": {"this_property": ["r²SCAN single point with electric field gradients, 2 runs (16 atoms): 14 s (192 k-points) and 26 s (360 k-points) on 16 vCPUs (AMD EPYC)."]}}